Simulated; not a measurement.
{"formula": "Fe3Ir3Ga2", "space_group": "Pmmm", "property": "magnetocrystalline anisotropy and orbital moments", "method": {"name": "r²SCAN with spin–orbit coupling, in the projected form, by second variation, summed by tetrahedra", "program": "dft", "known_error": "On 20 ferromagnetic metals in our tests, given their measured structures and orders, it had the measured easy direction for 16 and the anisotropy constant within a factor of two for 10, but another order can reverse its sign. r²SCAN has no unique form for spins that can tilt. On 60 random magnets with small cells, in the DFT code but with smearing, older PAW data and coarser k-meshes, the spin–orbit part in its multicollinear form, which we trust less, differed from the projected form's by a median of 21%, and had the other sign for 6. In the projected form, second variation came within 10% of self-consistent runs for 56 of the 58 of those that had both."}, "notes": ["These values belong to the calculated collinear order, which may well not be the real one, and another order would have others.", "In the calculated order, spins are parallel out to 2.89 Å, and opposed in all of the Fe2–Fe2 pairs at 3.05 Å and in none of the Fe1–Fe1 pairs at 4.21 Å. An element's sites are numbered as they come in the structure. The real crystal's pattern can be another.", "With so heavy an element, second variation can be a third off a self-consistent result.", "The anisotropy is for 0 K, and includes the dipolar energy. We haven't tested the orbital moments against measurements.", "The remaining notes are on the crystal's structure and ground state.", "r²SCAN puts the magnetic metals Cr, Fe and Co too low in energy beside many of their compounds, so one that has been made can seem unstable, most of all where that element is among its competing phases.", "r²SCAN can give a metal moments that are too large, or that the real one lacks, and can choose the wrong order."], "caution": "The crystal's structure or ground state is in some doubt; see the notes after the results.", "structure": {"cell": {"a": 4.206, "b": 4.275, "c": 5.932}, "sites": [["Fe", "1a", 0, 0, 0], ["Fe", "2s", 0.5, 0, 0.2432], ["Ir", "1c", 0, 0, 0.5], ["Ir", "1f", 0.5, 0.5, 0], ["Ir", "1h", 0.5, 0.5, 0.5], ["Ga", "2r", 0, 0.5, 0.2479]], "relaxed_in": "r²SCAN", "starting_structure": "a calculated one from the Alexandria database"}, "values": {"anisotropy_constant_MJ_per_m3": 4.06, "anisotropy_energy_meV_per_magnetic_atom": 0.9, "easy_axis": "b", "hard_axis": "c", "direction_is_clear_of_the_k_point_error": true, "orbital_moments_μB": {"spins along b": {"Fe1": 0.04, "Fe2": 0.067, "Ir2": 0.053}, "spins along a": {"Fe1": 0.048, "Fe2": 0.077, "Ir2": 0.069}}}, "ground_state": {"method": "r²SCAN", "program": "dft", "energy_above_hull_meV_per_atom": 55, "magnetic_order": "antiferromagnetic", "kind_of_order_is_decided_in_this_method": false}, "notes_on_the_results": {"notes": ["Spin–orbit coupling is added to the collinear state by second variation. In r²SCAN the spin moments within atomic spheres are Fe1 ±2.66, Fe2 ±3.22, Ir2 ±0.52 μB. The magnetic atoms are taken to be those of Fe1 and Fe2.", "The easiest direction is b. Spins along a cost 0.90 meV per magnetic atom more, and along c, the hardest, 2.06. The barrier between the first two is K = 4.06 MJ/m³, to within about 0.27 from the k-points and how they are summed.", "In meV per magnetic atom, the energy along a less that along b is made of +0.91 from spin–orbit coupling in second variation with smearing, +0.04 from removing the smearing and −0.05 from the dipolar fields between the atoms (without a sample's shape). Half the change in each element's spin–orbit energy is Fe −0.57, Ir +1.59, Ga −0.04. That splits what two elements cause together equally between them, and would add up to the first part if second order were exact.", "Orbital moments are means over a site's atoms, projected on orthogonalised (Löwdin) atomic orbitals, in second variation, and positive where parallel to the atom's spin.", "The dipolar part is summed over the spin density of the run without spin–orbit coupling. It leaves out each atom's field on itself, taking an atom to be all the points that lie nearest to it.", "In its projected form, r²SCAN sees the spin density only along the direction that is being tested, so a tilt of the spins away from that direction has no exchange field.", "The finest k-mesh has 1,600 points. The directions' energies are summed on it by tetrahedra, which have no smearing but converge more slowly with the k-mesh. The density, the spin and orbital moments and the elements' shares have a Gaussian smearing of 0.1 eV. The PAW data and the cutoff, of 627 eV, are the defaults of the DFT code.", "The remaining notes are on the crystal's structure and ground state.", "The crystal lies 55 meV per atom above another structure of this formula, one from our own calculations in space group Ibam.", "The magnetic order is undecided, since the lowest states are too close to rank with confidence."]}, "run_times": {"this_property": ["r²SCAN single point (16 atoms, 200 k-points, spin-polarised): 46 s on 8 vCPUs (Intel Xeon).", "NumPy and SciPy, dipolar sum over the spin density: 7 s on 8 vCPUs (Intel Xeon).", "r²SCAN single point with force-theorem magnetic anisotropy, continued from the converged state (16 atoms, 200 k-points, 1,600-point k-mesh for the non-self-consistent bands, spin-polarised): 6.0 min on 8 vCPUs (Intel Xeon).", "Together these used 55 vCPU-minutes."]}}